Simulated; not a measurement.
{"formula": "EuTiO3", "space_group": "Pm-3m", "property": "relaxed structure and ground state", "method": {"name": "revPBE", "program": "dft", "in_general": "The crystal is relaxed with density functional theory in a plane-wave PAW code, using revPBE, a GGA functional, with spin. DFT starts from a learned potential's guess (PET-MAD or PET-OMat) where that lies near the starting structure, and from the starting structure too where the guess goes far. A few collinear magnetic orders are tried wherever a moment survives, and the relaxation keeps the starting symmetry unless such an order lowers it. All this is at 0 K, for perfectly ordered crystals, without zero-point energy, spin–orbit coupling, a Hubbard U or long-range dispersion forces.", "caveats": ["The ground state's runs didn't search the filling of the open d or f shell, so a state of lower energy, perhaps with a gap, may have been missed."]}, "notes": ["Eu's 4f electrons are in the valence. Functionals often place such levels poorly, and we haven't tested revPBE on them."], "values": {"volume_Å3_per_atom": 12.35, "density_g_per_cm3": 6.66, "formation_energy_eV_per_atom": -2.958, "band_gap_eV": 0.0, "magnetic_order": "antiferromagnetic", "net_spin_moment_μB_per_formula_unit": 0.0, "largest_atomic_spin_moment_μB": 6.65}, "structure": {"cell": {"a": 3.953}, "sites": [["Eu", "1a", 0, 0, 0], ["Ti", "1b", 0.5, 0.5, 0.5], ["O", "3c", 0, 0.5, 0.5]], "relaxed_in": "revPBE", "starting_structure": "a measured one from the Crystallography Open Database", "before_relaxation": {"space_group": "Pm-3m", "cell": {"a": 3.905}, "sites": [["Eu", "1a", 0, 0, 0], ["Ti", "1b", 0.5, 0.5, 0.5], ["O", "3c", 0, 0.5, 0.5]]}}, "measured": ["Measured at an unlisted temperature: a = 3.905 Å (Brous et al., Acta Crystallographica 6, 67, 1953; COD 2310755). The relaxed volume is 3.7% larger."], "notes_on_the_results": {"notes": ["Relaxed EuTiO₃: space group Pm-3m, 5 atoms in the primitive cell, 12.35 Å³ per atom, 6.66 g/cm³", "Neighbours: Eu has 12 O at 2.79 Å [EuO₁₂ cuboctahedron]. Ti has 6 O at 1.98 Å [TiO₆ octahedron]. O has 2 Ti at 1.98 Å (180° apart) and 4 Eu at 2.79 Å. The shortest Eu–Ti distance is 3.42 Å, Eu–Eu 3.95 Å and Ti–Ti 3.95 Å.", "Formation energy: −2.958 eV per atom, from bcc Eu (space group Im-3m, antiferromagnetic in revPBE), hcp Ti (space group P6_3/mmc) and O₂ molecules.", "Magnetism: antiferromagnetic, with no net moment. Spins are opposed in all of the Eu–Eu pairs at 3.95 Å and in none at 5.59 Å. The spins form alternating (111) layers, 2.3 Å apart. The pairs that O bridges at over 140° are Eu–O–Eu at 5.59 Å (180°), all parallel. The moments within atomic spheres, whose radii are about 0.4 of each atom's shortest bond and so grow with it, are Eu ±6.65 μB.", "This is the lowest state found from 16 collinear starts. On the structure relaxed from parallel spins, rougher runs with fewer k-points give the states these energies in meV per Eu, by the share of Eu–Eu pairs that are opposed: this order (all at 3.95 Å and none at 5.59 Å), −2.9; parallel, 0; 1/3 at 3.95 Å and 2/3 at 5.59 Å, +5.4; 2/3 at 3.95 Å and 2/3 at 5.59 Å, +6.5. With the full k-points, and relaxed only where that promised a gain, this state lies 4.1 meV per Eu below parallel spins. This order promised next to none, so its structure is the one to which the parallel start relaxed.", "Band gap (revPBE): none, or under 0.05 eV, as the valence and conduction bands touch or nearly do. The density of states at the Fermi level, averaged over about 0.1 eV, is 0.54 per eV per atom."]}, "run_times": {"this_calculation": ["revPBE single point, 26 runs (spin-polarised): from 3 s (5 atoms, 128 k-points) to 15 s (20 atoms, 108 k-points, light settings) on 4 vCPUs, summing to 2.6 min.", "revPBE relaxation (5 atoms, 686 k-points, spin-polarised, 6 steps): 8 s on 4 vCPUs (Intel Xeon).", "revPBE single point with band energies (10 atoms, 9×9×9 k-mesh, bands at 72 k-points, spin-polarised): 20 s on 4 vCPUs (Intel Xeon).", "Together these used 12 vCPU-minutes."]}}